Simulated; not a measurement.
{"formula": "MnPdCu6", "space_group": "P-6m2", "property": "magnetic moments under pressure", "method": {"name": "r²SCAN, from cells of slightly less and more volume with the shape and atoms relaxed, at 0 K", "program": "dft", "known_error": "In our tests of r²SCAN on three strongly magnetic metals, the net moment's fall with pressure was within 12% of the measured one in two of them, but three times too small in YFe₂, and in 29 crystals whose d ln m/d ln V was 1 or more, another meta-GGA found no magnetic order in half, and typically differed by a factor of two in the rest."}, "notes": ["The remaining notes are on the crystal's structure and ground state.", "r²SCAN can give a metal moments that are too large, or that the real one lacks, and can choose the wrong order."], "caution": "The crystal's structure or ground state is in some doubt; see the notes after the results.", "structure": {"cell": {"a": 5.209, "c": 4.216}, "sites": [["Mn", "1a", 0, 0, 0], ["Pd", "1d", "1/3", "2/3", 0.5], ["Cu", "3j", 0.5035, 0.4965, 0], ["Cu", "3k", 0.8301, 0.1699, 0.5]], "relaxed_in": "r²SCAN", "starting_structure": "a calculated one from the Alexandria database"}, "values": {"log_moment_slope_with_log_volume": 0.2, "hydrostatic_bulk_modulus_GPa": 153}, "ground_state": {"method": "r²SCAN", "program": "dft", "energy_above_hull_meV_per_atom": 97, "magnetic_order": "ferromagnetic", "kind_of_order_is_decided_in_this_method": false}, "notes_on_the_results": {"notes": ["With 2% less and more volume (steps of 0.02 in ln V), and the shape and atoms relaxed, in the same magnetic order, the pressure changes by +3.21 and −2.90 GPa, which is a bulk modulus of 153 GPa. Each 1% of volume changes a by 0.34% and c by 0.33%.", "The integral of the spin density's size, which is 0.61 μB per atom, changes by −0.40% when squeezed and by +0.39% when stretched, so d ln m/d ln V is 0.20. The net moment changes by −0.016 and +0.015 μB per formula unit.", "The remaining notes are on the crystal's structure and ground state.", "The magnetic order is undecided, since the lowest states are too close to rank with confidence.", "A non-collinear magnetic order, of which none was calculated, is likely to be lower."]}, "run_times": {"this_property": ["r²SCAN relaxation in a fixed cell, 5 runs (8 atoms, 1,200 k-points, spin-polarised): from 31 s (1 step) to 34 s (3 steps) on 16 vCPUs (Intel Xeon), summing to 2.8 min."]}}